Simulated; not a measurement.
{"formula": "SbN2F5", "space_group": "Immm", "property": "surface energy and band edges", "of": {"face": "(0 1 0)", "termination": "2 F, with N at 0.76 Å beneath it as cut"}, "method": {"name": "r²SCAN+rVV10 on a slab, with HSE06 for the band edges that are marked so", "program": "dft", "known_error": "In our tests on ten faces, ionisation energies were on average 0.4 eV off in HSE06 and 0.8 in r²SCAN, and up to 1.1 and 1.7 too low (MgO), and seven faces' affinities 0.3 and 0.4 eV off on average, and up to 0.9 and 1.2; the surface energy is untested."}, "notes": ["Layers, chains or molecules can stay where the learned potential left them, with forces under the limit, so the outer atoms' moves are unsure.", "The cut breaks no bond between nearest neighbours.", "The slab is bare and stoichiometric. A learned potential (PET-OMat) chose its cut and starting positions, from which r²SCAN+rVV10 relaxed it, with its middle held. A reconstruction may have been missed.", "The values leave out spin–orbit coupling.", "The remaining notes are on the crystal's structure and ground state.", "The gap of a halide in r²SCAN+rVV10 is typically 25 to 35% too narrow, by our tests."], "caution": "The crystal's structure or ground state is in some doubt; see the notes after the results.", "values": {"surface_energy_J_per_m2": 0.09, "ionisation_energy_eV": 10.94, "electron_affinity_eV": 5.78, "ionisation_energy_hse06_eV": 12.02, "electron_affinity_hse06_eV": 5.51, "gap_at_face_eV": 5.16, "tensile_surface_stress_averaged_over_directions_N_per_m": 0.0, "outer_atoms_move_out_from_slab_middle_A": {"F": -0.03}}, "structure": {"cell": {"a": 4.052, "b": 7.412, "c": 8.667}, "sites": [["Sb", "2a", 0, 0, 0], ["N", "4h", 0, 0.0738, 0.5], ["F", "2b", 0, 0.5, 0.5], ["F", "8l", 0, 0.1759, 0.1521]], "relaxed_in": "r²SCAN+rVV10", "starting_structure": "a calculated one from the Alexandria database", "slab": {"atoms": 40, "thickness_A": 18.5, "surface_cell": {"a": 4.05, "b": 8.67, "gamma": 90.0}}}, "ground_state": {"method": "r²SCAN+rVV10", "program": "dft", "energy_above_hull_meV_per_atom": 21, "magnetic_order": "none"}, "notes_on_the_results": {"notes": ["The remaining notes are on the crystal's structure and ground state.", "The crystal's relaxation began in space group C2/m with 8 atoms in the primitive cell, and ended within 0.03 Å of the higher symmetry of space group Immm.", "Learned potentials relaxed some other structures of this formula and put them higher, and DFT didn't calculate them, so one may still be lower."]}, "run_times": {"this_property": ["The learned potential PET-OMat, first guess at the structure, which DFT may not use (8 atoms): 8 s on 4 vCPUs (AMD EPYC).", "The learned potential PET-OMat, screening and relaxations of candidate slabs, 3 runs (at most 128 atoms): from 1.8 min (1 face) to 7.0 min (12 faces) on 16 vCPUs, summing to 11 min.", "r²SCAN+rVV10 relaxation in a fixed cell, 6 runs (cell with vacuum): from 7 s (24 atoms, 12 k-points, 7 steps) to 23 s (40 atoms, 8 k-points, 2 steps) on 16 vCPUs, summing to 84 s.", "r²SCAN+rVV10 single point, 8 runs: from 6 s (8 atoms, 5×5×5 k-mesh) to 23 s (24 atoms, 9 k-points, cell with vacuum) on 4 vCPUs (Intel Xeon), summing to 2.0 min.", "r²SCAN+rVV10 single point, 5 runs (cell with vacuum): from 5 s (40 atoms, 15 k-points) to 25 s (32 atoms, 25 k-points) on 16 vCPUs, summing to 70 s.", "r²SCAN+rVV10 single point with band energies, 3 runs (cell with vacuum): from 26 s to 53 s (both of those: 40 atoms, 15 k-points, bands at 26 k-points) on 16 vCPUs (Intel Xeon), summing to 2.0 min.", "r²SCAN+rVV10 single point with band energies, 2 runs (8 atoms, bands at 1 k-point): 5 s (45 k-points) and 5 s (75 k-points) on 4 vCPUs (Intel Xeon).", "HSE06 single point with band energies (8 atoms, 45 k-points, bands at 1 k-point): 3 s on 16 vCPUs (AMD EPYC).", "HSE06 single point, 3 runs (24 atoms, cell with vacuum): from 29 s (6 k-points) to 44 s (9 k-points) on 16 vCPUs (Intel Xeon), summing to 1.9 min.", "Together these used 4.8 vCPU-hours.", "These runs were for 3 cuts of its faces together."]}}